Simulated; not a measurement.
{"formula": "LaFe4P12", "space_group": "Im-3", "property": "Mössbauer parameters", "of": {"nucleus": "57Fe"}, "method": {"name": "r²SCAN", "program": "dft", "known_error": "In our tests its isomer shifts missed 37 measured ones by 0.07 mm/s on average, and its splittings were typically a quarter off, but far more in FeSi, FeP and FeSe and where d orbitals are nearly degenerate."}, "notes": ["The parameters are for atoms at rest. The splitting has the sign of eQVzz, for the excited nucleus's tabulated quadrupole moment Q of +160 mb (Stone, IAEA, INDC(NDS)-0833, 2021).", "The isomer shift is against α-iron, at room temperature, from the density at the nucleus by a straight line that is fitted to measured shifts."], "values": {"sites": {"Fe": {"isomer_shift_mm_per_s": 0.03, "quadrupole_splitting_mm_per_s": 0.35, "Vzz_1e21_V_per_m2": 2.13, "asymmetry": 0, "Vzz_axis": "along ⟨111⟩"}}}, "structure": {"cell": {"a": 7.804}, "sites": [["La", "2a", 0, 0, 0], ["Fe", "8c", 0.25, 0.25, 0.25], ["P", "24g", 0, 0.1515, 0.3537]], "relaxed_in": "r²SCAN", "starting_structure": "a measured one from the Crystallography Open Database"}, "ground_state": {"method": "r²SCAN", "program": "dft", "energy_above_hull_meV_per_atom": 0, "magnetic_order": "none"}, "notes_on_the_results": {"notes": ["By Löwdin's projections, Fe's d orbitals hold 7.10 electrons, and dxy + dx²−y² − (dxz + dyz)/2 − dz² is −0.05, with z along the axis of Vzz. These counts move charge from anions to cations, so they compare only between sites with like neighbours, and to about 0.03 electron. A positive imbalance makes Vzz more positive, but uneven p orbitals, which aren't counted, often outweigh it.", "The remaining notes are on the crystal's structure and ground state.", "The ground state's Fermi level lies about 1.0 eV below a gap of about 0.4 eV, with 1 hole between them for every 17 atoms."]}, "run_times": {"this_property": ["r²SCAN single point with electric field gradients (17 atoms, 864 k-points): 5 s on 16 vCPUs (AMD EPYC).", "r²SCAN single point with electric field gradients (17 atoms, 8×8×8 k-mesh): 13 s on 4 vCPUs (AMD EPYC).", "r²SCAN single point (17 atoms, 8×8×8 k-mesh): 19 s on 4 vCPUs (AMD EPYC).", "Together these used 3.5 vCPU-minutes."]}}